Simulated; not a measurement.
{"formula": "U4C2N", "space_group": "R-3m", "property": "magnetic ground state among collinear orders", "method": {"name": "r²SCAN", "program": "dft", "known_error": "On compounds of Ce, Yb and the actinides in our tests, it told rightly whether a magnet has a net moment or is an antiferromagnet in 29 of 41, and gave moments to 30 of 43 that have no magnetic order. Its competing phases and elements may have used any of our builds. Put on one zero, their energies agreed within 0.13 meV per atom in nine of ten, but about one magnetic run in fifty ended in another state."}, "notes": ["The moments are spins alone, and a site's is that within a sphere whose radius is about 0.4 of its atom's shortest bond.", "A label such as U1 counts that element's sites, in the structure's order.", "The values with spin–orbit coupling rest on a further run, with no atom moved and the spins started along c. All the others leave it out. A small change in an actinide's spin doesn't show that the coupling matters little.", "A partly filled 5f shell has several states in r²SCAN, and a calculation can end in one that is up to 0.1 eV per atom above the lowest, with another gap and another ranking of the magnetic orders. In our tests, r²SCAN's volumes for metals with moments on uranium ran from 4% too small to 7% too large.", "The moments on uranium are the spins alone, without the orbital moment, which opposes the spin and is usually as large or larger. The real moments on uranium, and their order, may be quite different, and in many such metals they vanish.", "DFT can miss strong correlation in the 5f bands of uranium, so the real states at the Fermi level may be quite different.", "r²SCAN can give a metal moments that are too large, or that the real one lacks, and can choose the wrong order."], "caution": "Some of these results are doubtful; see the notes after them.", "structure": {"cell": {"a": 3.475, "c": 31.436}, "sites": [["U", "6c", 0, 0, 0.1406], ["U", "6c", 0, 0, 0.2872], ["C", "6c", 0, 0, 0.4274], ["N", "3a", 0, 0, 0]], "relaxed_in": "r²SCAN", "starting_structure": "a calculated one from the Alexandria database"}, "values": {"magnetic_order": "antiferromagnetic", "kind_of_order_is_decided_in_this_method": true, "net_moment_μB_per_formula_unit": 0.0, "site_moments_μB": {"U1": [0.15, -0.15], "U2": [1.57, -1.57], "C": [0.09, -0.09]}, "with_spin_orbit": {"sizes_of_spin_moments_μB": {"U": {"from": 0.12, "to": 1.41}}}, "without_it_on_the_same_k_points": {"sizes_of_spin_moments_μB": {"U": {"from": 0.15, "to": 1.57}}}, "list_of_orders": [{"order": "the ground state's order (spins opposed in all of the U2–U2 pairs at 3.46 Å, none at 3.48 Å, all at 4.91 Å and all at 7.82 Å)", "energy_meV_per_magnetic_atom": -2.1}, {"order": "spins opposed in none of the U2–U2 pairs at 3.46 Å, none at 3.48 Å, none at 4.91 Å and all at 7.82 Å", "energy_meV_per_magnetic_atom": -1.7}, {"order": "parallel spins", "energy_meV_per_magnetic_atom": 0}, {"order": "spins opposed in all of the U2–U2 pairs at 3.46 Å, none at 3.48 Å, all at 4.91 Å and none at 7.82 Å", "energy_meV_per_magnetic_atom": 7.6}]}, "ground_state": {"method": "r²SCAN", "program": "dft", "energy_above_hull_meV_per_atom": 11}, "notes_on_the_results": {"notes": ["By their coarse meshes of k-points, the list's energies can be several meV off.", "Spins are parallel out to 3.48 Å, and opposed in all of the U2–U2 pairs at 3.53 Å and in all at 4.95 Å. The spins form alternating (001) layers, 2.9 to 7.6 Å apart. The pairs that N bridges at over 140° are U–N–U at 4.95 Å (180°), all opposed.", "This is the lowest state found from 12 collinear starts. The list's distances and energies, per magnetic atom, are from rougher runs with fewer k-points, on the structure relaxed from parallel spins. With the two compared states relaxed and with the full k-points, this state lies 11.3 meV per magnetic atom below parallel spins. The list leaves out further states, from +34 up. The atoms that count as magnetic here are half of the U."]}}